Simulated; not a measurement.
{"subject": "Diffusion of one Ru adatom on one layer of pseudomorphic Ni on Cu(111)", "series": ["Adatoms on one layer of pseudomorphic Ni on Cu(111), in which the adatom changes", "Ru adatoms on Cu(111), with a pseudomorphic cap beneath them, in which the cap changes"], "substrate": "The cell has Cu₄₈Ni₁₆ and one adatom, in 10.08 × 10.08 Å at 60°, and is 21.7 Å high. It was cut from the fcc crystal (a = 3.564 Å in PBEsol), with close-packed rows along x, and its lowest 32 atoms are held. The added element's arrangement is a chosen model, begun on the sites that continue the metal's own stacking, and wasn't compared with others, such as mixed, clustered or misfitted ones. In PBEsol the slab's moments of over 0.3 μB are all parallel. The clean slab was relaxed in each semilocal method, also from one random shake, which found nothing lower by over 0.02 eV. No other reconstruction was tried, whatever the real face does.", "method": {"PBEsol": "Plane-wave PAW in the DFT code, with a cutoff of 420 eV (the middle of a smooth one), 3 × 3 k-points centred on Γ, Gaussian smearing of 0.15 eV extrapolated to zero, and a dipole correction. Spin is collinear, with a free moment. Each site and saddle is converged to 0.03 eV/Å on DFT's own forces, and each saddle's DFT curvature along its path is negative or nearly zero, unless a doubt says otherwise. Forces had an SCF tolerance of 1e-6 eV an atom, which is looser than the default. Each energy had the default, and the program's search for lower electronic states. In a magnetic slab that search keeps the order of the slab's moments.", "r²SCAN+rVV10": "Converged in the same way at its own lattice constant (-0.1%), with a cutoff of 510 eV. Its points began at PBEsol's, and it had no search of its own for other sites or paths.", "RPBE": "Converged in the same way at its own lattice constant (+3.1%), with a cutoff of 420 eV. Its points began at PBEsol's, and it had no search of its own for other sites or paths.", "search": "The learned potential PET-OMat-S v1.0.0, corrected to this case's 8 PBEsol points, proposed the structures. From 6 unlike places it found 2 sites and traced 2 paths between sites, and 4 exchanges with one surface atom, of which DFT followed the lowest if it came within about 0.6 eV of the hops. Every energy here is DFT's, but which sites a saddle joins, and the stability of each point in other directions, rest on that corrected potential. An exchange that DFT didn't follow can still end far below the adatom's lowest site.", "left_out": "The energies have no zero-point or thermal part, and no spin–orbit coupling. The cell is neutral, and the surface has no defects but those named."}, "known_errors": ["No measurement on a strained, capped, alloyed or partly covered metal was compared. Against 87 measured barriers on flat faces, mostly of metals, r²SCAN+rVV10's median error is 26% (0.08 eV), more often too high than too low, which misses our mark of 20%. Between cases that share an adatom or a substrate and differ by over 0.1 eV, it has the right order in 169 of 186 pairs, with a mean error of 47% of the mean difference. The measurements have errors too, and those of different laboratories sometimes differ severalfold. On the 67 that all three have, the median errors are 25% in r²SCAN+rVV10, 26% in PBEsol and 19% in RPBE.", "Against 26 measured adsorption energies of metal atoms, nearly all on metals, r²SCAN+rVV10's median error is 26% (0.53 eV; always guessing the measured median gives 15%), and it binds too strongly in 21. That misses our mark of 10%.", "A harder search from other starts, begun on another potential, was made for 24 random cases of this sort. It changed none of 31 barriers by over 0.03 eV, and 2 more had a value in only one of the searches. Rearranged structures are only met by chance, and it met one over 0.1 eV below the usual search's lowest in 1 of those cases. In one its lowest site was 1.6 eV (20%) higher.", "In 15 random cases on flat metals, two more layers with a finer k-mesh and more vacuum changed barriers by a mean of 0.01 eV (2% of their mean size) and at most 0.03 eV, and adsorption energies by a mean of 0.04 eV (1% or less of their mean size) and at most 0.14 eV. In 1 case the larger cell gave no barrier. In one more the two cells' lowest sites were unlike structures, 2.8 eV apart.", "In 11 random cases on flat metals, a wider cell changed barriers by a mean of 0.01 eV (3% of their mean size) and at most 0.07 eV, and adsorption energies by a mean of 0.04 eV (1% of their mean size) and at most 0.11 eV. In one more the two cells' lowest sites were unlike structures, 1.1 eV apart."], "meanings": "An adsorption energy is from the clean slab and the free atom, and is negative where the atom binds. A barrier for hopping is the highest saddle on the lowest route that was found from the adatom's lowest site to a copy of it, less that site's energy. A structure counts as rearranged, and not as a site, if an atom of the slab has left its place, or if the adatom lies over 2 Å below where it would touch the slab from above (by covalent radii).", "energies_eV": {"barrier for hopping, in the easiest direction": {"PBEsol": 0.109, "r²SCAN+rVV10": 0.106, "RPBE": 0.1}, "adsorption energy": {"PBEsol": -5.537, "r²SCAN+rVV10": -4.789, "RPBE": -4.22}}, "agreement_between_methods": ["The barrier for hopping spans 0.009 eV among these 3 methods, or 9% of their mean size.", "The adsorption energy spans 1.317 eV among these 3 methods, or 27% of their mean size.", "They agree on the sign of each energy that more than one of them gives."], "rates_per_second": {"about": "At 25, 100, 250 and 400 °C, for crossing one copy of that saddle from the site that its barrier counts from, by transition-state theory with no tunnelling or recrossing. Every method takes PBEsol's prefactors, which treat the adatom alone, on a held slab, as a quantum harmonic oscillator. The prefactors haven't been checked against measurements, and an error of 0.1 eV in a barrier changes a rate 49-fold at 25 °C and 5.6-fold at 400 °C.", "hopping, in the easiest direction": {"prefactor": "2.8e12, 2.8e12, 2.8e12, 2.8e12 (from vibrations of 3.5, 3.5 and 5.9 THz at the site, and 4.2 and 6.0 THz across the saddle)", "note": "The barrier is under 3 kT from 250 °C in PBEsol, r²SCAN+rVV10 and RPBE. The motion is then no longer by separate hops, and the rate is only a scale.", "PBEsol": "4.1e10, 9.6e10, 2.5e11, 4.3e11", "r²SCAN+rVV10": "4.6e10, 1.1e11, 2.7e11, 4.6e11", "RPBE": "5.8e10, 1.3e11, 3.1e11, 5.0e11", "fastest_over_slowest": "1.4, 1.3, 1.2, 1.2"}}, "routes_in_PBEsol": {"barrier for hopping, in the easiest direction": "Routes of this height span the whole plane. On the corrected potential one of them has 2 moves, of 1.5 and 1.5 Å, and advances by (-2.5, 0.0) Å."}, "sites_and_saddles_in_PBEsol": {"lowest site": {"place": "an hcp hollow (above an atom of the second layer)", "nearest_neighbours_A": "1 Ni at 2.27, 2 Ni at 2.28", "height_over_the_clean_slab's_outermost_atom_A": 1.62, "most_displaced_atom_of_the_slab": "Ni, by 0.16 Å", "adatom's_Bader_charge_e": 0.07, "adatom's_Hirshfeld_moment_muB_along_the_top_layer's": 2.24, "change_in_the_work_function_eV": -0.52, "atoms_around_the_adatom_A": "Ru 0.00 0.00 0.00; Ni 0.00 -1.61 -1.60; Ni -1.40 0.81 -1.60; Ni 1.40 0.81 -1.60; Ni -2.51 -1.45 -1.60; Ni 2.52 -1.45 -1.60; Ni 0.00 2.91 -1.60; Cu 0.00 0.00 -3.55; Ni -1.27 -3.66 -1.62; Ni 1.27 -3.66 -1.62; Ni -3.80 0.73 -1.62"}, "saddle of the hop": {"energy_over_the_lowest_site_eV": 0.109, "place": "0.3 Å from a bridge", "nearest_neighbours_A": "2 Ni at 2.24, 1 Ni at 2.42", "height_over_the_clean_slab's_outermost_atom_A": 1.63, "most_displaced_atom_of_the_slab": "Ni, by 0.21 Å", "adatom's_Bader_charge_e": 0.07, "adatom's_Hirshfeld_moment_muB_along_the_top_layer's": 2.27, "change_in_the_work_function_eV": -0.53, "adatom's_rough_share_of_the_motion_along_the_path": 0.74, "atoms_around_the_adatom_A": "Ru 0.00 0.00 0.00; Ni -1.47 -0.31 -1.66; Ni 1.47 -0.31 -1.66; Ni 0.00 1.87 -1.53; Ni 0.00 -2.40 -1.53; Ni -2.55 1.91 -1.61; Ni 2.55 1.91 -1.61; Cu 0.00 -1.01 -3.59; Ni -2.55 -2.49 -1.64; Ni 2.55 -2.49 -1.64; Cu -1.26 1.17 -3.61; Cu 1.26 1.17 -3.61; Ni -3.83 -0.30 -1.64; Ni 3.83 -0.30 -1.64"}, "other site 1": {"energy_over_the_lowest_site_eV": 0.082, "place": "an fcc hollow (above no atom of the second layer)", "nearest_neighbours_A": "3 Ni at 2.28", "height_over_the_clean_slab's_outermost_atom_A": 1.66, "most_displaced_atom_of_the_slab": "Ni, by 0.13 Å", "adatom's_Bader_charge_e": 0.08, "adatom's_Hirshfeld_moment_muB_along_the_top_layer's": 2.3, "change_in_the_work_function_eV": -0.55, "atoms_around_the_adatom_A": "Ru 0.00 0.00 0.00; Ni -1.37 -0.79 -1.64; Ni 1.38 -0.79 -1.64; Ni 0.00 1.59 -1.64; Ni -2.52 1.46 -1.63; Ni 0.00 -2.92 -1.63; Ni 2.53 1.46 -1.63; Cu -1.26 0.73 -3.63; Cu 0.00 -1.45 -3.63; Cu 1.26 0.73 -3.63"}}, "clean_surface": {"work_function_eV": {"PBEsol": 5.26, "r²SCAN+rVV10": 4.92, "RPBE": 4.87}, "top_layer's_d_band_centre_from_the_Fermi_level_eV": {"PBEsol": {"Ni": -1.15}}, "largest_Hirshfeld_moment_of_an_atom_muB": {"PBEsol": 0.54, "r²SCAN+rVV10": 0.78, "RPBE": 0.6}}, "free_atom": {"moment_muB": {"PBEsol": 4.0, "r²SCAN+rVV10": 4.0, "RPBE": 4.0}}, "run_times": ["r²SCAN+rVV10 relaxation of a bulk metal in the DFT code (1 atoms): 8 s on 8 vCPUs (AMD EPYC).", "r²SCAN+rVV10 relaxation of a clean slab (64 atoms): 372 s on 16 vCPUs (AMD EPYC).", "PBEsol relaxation of a bulk metal in the DFT code (1 atoms): 7 s on 8 vCPUs (AMD EPYC).", "PBEsol relaxation of a clean slab, 2 runs (64 atoms): 30 to 168 s each on 16 vCPUs (AMD EPYC).", "search for sites and paths on the learned potential PET-OMat-S v1.0.0 (65 atoms): 90 s on 8 vCPUs (Intel Xeon).", "PBEsol single points that steer the search in the DFT code, 2 runs (65 atoms): 1,088 to 1,291 s each on 16 vCPUs (Intel Xeon).", "search for sites and paths on the learned potential PET-OMat-S v1.0.0, corrected to the DFT points so far, 3 runs (65 atoms): 83 to 174 s each on 8 vCPUs (AMD EPYC).", "PBEsol points that settle a minimum, and its search for lower states, in the DFT code, 2 runs (65 atoms): 265 to 327 s each on 16 vCPUs (AMD EPYC).", "PBEsol points that settle a saddle, and its search for lower states, in the DFT code (65 atoms): 312 s on 16 vCPUs (AMD EPYC).", "PBEsol single point of a clean slab, with the search for lower states, in the DFT code (64 atoms): 173 s on 16 vCPUs (AMD EPYC).", "PBEsol states of a free atom in the DFT code (1 atoms): 14 s on 8 vCPUs (AMD EPYC).", "PBEsol single points for the adatom's vibrations in the DFT code, 2 runs (65 atoms): 478 to 530 s each on 16 vCPUs (Intel Xeon).", "r²SCAN+rVV10 single point of a clean slab, with the search for lower states, in the DFT code (64 atoms): 306 s on 16 vCPUs (AMD EPYC).", "r²SCAN+rVV10 states of a free atom in the DFT code (1 atoms): 43 s on 8 vCPUs (AMD EPYC).", "r²SCAN+rVV10 points that settle a minimum, and its search for lower states, in the DFT code, 2 runs (65 atoms): 476 to 854 s each on 16 vCPUs (AMD EPYC 9R45, Intel Xeon 6975P-C).", "r²SCAN+rVV10 points that settle a saddle, and its search for lower states, in the DFT code (65 atoms): 1,925 s on 16 vCPUs (Intel Xeon).", "RPBE relaxation of a bulk metal in the DFT code (1 atoms): 6 s on 8 vCPUs (AMD EPYC).", "RPBE relaxation of a clean slab, 2 runs (64 atoms): 29 to 174 s each on 16 vCPUs (AMD EPYC).", "RPBE single point of a clean slab, with the search for lower states, in the DFT code (64 atoms): 158 s on 16 vCPUs (AMD EPYC).", "RPBE states of a free atom in the DFT code (1 atoms): 16 s on 8 vCPUs (AMD EPYC).", "RPBE points that settle a minimum, and its search for lower states, in the DFT code, 2 runs (65 atoms): 264 to 407 s each on 16 vCPUs (AMD EPYC).", "RPBE points that settle a saddle, and its search for lower states, in the DFT code (65 atoms): 862 s on 16 vCPUs (AMD EPYC)."]}